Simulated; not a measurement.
{"title": "H• breaking the Ge–Si back bond of (*Ge)(*Si)GeCl₂, from the Ge side, on Si₀.₅Ge₀.₅(100)-(2×1), with one Cl on each dimer atom (after 1 Cl₂), at site 5", "sort": "a radical's attack on a back bond", "process": "chemical etching, by neutral molecules or atoms in a vacuum, with no ions, light or solvent", "equation": "(*Ge)(*Si)GeCl₂ + H(g) → (*Ge)GeHCl₂ + *Si•", "notation": "A star marks an atom that is bound to the rest of the solid, a dot a dangling bond, and (g) one molecule or atom in the gas.", "surface": "Si₀.₅Ge₀.₅(100)-(2×1), with one Cl on each dimer atom. The surface had already been through (*Ge)(*Si)(*SiCl)GeCl + Cl₂(g) → (*Ge)(*Si)GeCl₂ + *SiCl₂. Each earlier step gave the lowest such product that a search found, whatever its barrier.", "molecules": ["H, hydrogen atom"], "series": [{"series": "A radical breaks one of a surface atom's bonds (the surface: Si₀.₅Ge₀.₅(100)-(2×1), with one Cl on each dimer atom; the site: 5; the bond: to *Si (a back bond); the atom's end groups: Cl₂; the atom's bonds to the solid: 2; the atom that the radical attacks: the reacting one; the earlier steps: 1 × Cl₂)", "what_changes": "the etchant", "here": "H"}, {"series": "A radical breaks one of a surface atom's bonds (the etchant: H; the surface: Si₀.₅Ge₀.₅(100)-(2×1), with one Cl on each dimer atom; the site: 5; the atom's end groups: Cl₂; the atom's bonds to the solid: 2; the atom that the radical attacks: the reacting one; the earlier steps: 1 × Cl₂; the kind of bond: one to the solid)", "what_changes": "the bond", "here": "to *Si (a back bond)"}, {"series": "A radical breaks one of a surface atom's bonds (the etchant: H; the atom's end groups: Cl₂; the atom's bonds to the solid: 2; the atom that the radical attacks: the reacting one; the earlier steps: 1 × Cl₂; the kind of bond: one to the solid)", "what_changes": "the surface and its site, and where an atom has unlike bonds the one that breaks", "here": "Si₀.₅Ge₀.₅(100)-(2×1), with one Cl on each dimer atom; site 5; (*Ge)(*Si)GeCl₂; bond to *Si (a back bond)"}, {"series": "A radical breaks one of a surface atom's bonds (the etchant: H; the surface: Si₀.₅Ge₀.₅(100)-(2×1), with one Cl on each dimer atom; the site: 5; the atom's end groups at first: Cl; the atom that the radical attacks: the reacting one; the kind of bond: one to the solid; the earlier steps' gas: Cl₂)", "what_changes": "the number of earlier steps on that atom, and where an atom has unlike bonds the one that breaks", "here": "1, (*Ge)(*Si)GeCl₂, bond to *Si (a back bond)"}, {"series": "A radical breaks one of a surface atom's bonds (the etchant: H; the surface: Si₀.₅Ge₀.₅(100)-(2×1), with one X on each dimer atom; the site: atom 54, (*Ge)(*Si)GeX₂; the bond: to *Si (a back bond); the atom's end groups: X₂; the atom's bonds to the solid: 2; the atom that the radical attacks: the reacting one; the earlier steps: 1 × X₂)", "what_changes": "the halogen X", "here": "Cl"}], "method": {"slab": "The slab was cut from the bulk crystal, with 7 atomic layers and an H-capped back. The lowest 2 layers and their H are held. For this record DFT relaxed all but the 32 held atoms of the slab's 82 (Ge₂₈Si₂₈H₁₆Cl₁₀), in a periodic cell of 11.07 by 11.07 Å at 90° (1.22 nm²) that is 27.5 Å high. The cell's sides and the held atoms' places were set beforehand, with our DFT code, another plane-wave PAW code.", "dft": "Plane-wave PAW DFT in VASP 6.6.1, with a cutoff of 500 eV, a 2×2 mesh of k-points shifted from Γ by 0.5 and 0.5 of a step, Gaussian smearing of 0.01 eV and a dipole correction. Each gas is one molecule in a box, at the same cutoff. The PAW datasets are VASP's Cl_h, Ge_GW, Ge_d, H_GW and Si, whose projectors are applied in real space on slabs. Of an element's two, the one with the d shell as valence is for its atoms in the bonds that the search named, those that leave, those bound to N, O or F before the step, and a gas's. Structures were converged on r²SCAN+rVV10's own forces, to 0.03 eV/Å unless a doubt says otherwise, by our optimiser, in which a learned potential only chooses the next point. Each energy is then a single point from a fresh start, with its total moment held at a whole number. Where a closed shell on a slab had orbitals that polarise easily, or a narrow gap, a start with opposed moments was tried too, and a triplet if that won, if the gap was narrow or, in r²SCAN+rVV10, if one atom had filled and empty levels close together. A molecule with a small gap was tried at other total moments. Other methods began from r²SCAN+rVV10's moments, and on a slab kept an open shell's total. The lowest state is given, and that search can miss a lower one. The values in HSE06-D3(BJ), rev-vdW-DF2 and RPBE are such single points on r²SCAN+rVV10's structures, and not those methods' own minima or saddles. RPBE has no dispersion term, so can put a state that dispersion binds, as it does a large adsorbed molecule, far too high. Short launches in RPBE start each run, seed its spins, and print the charges of r²SCAN+rVV10's orbitals, which they then hold still. Their energies and forces, of which VASP can warn, aren't used. HSE06's exact exchange is on VASP's coarser grid (PRECFOCK = Fast), which by an estimate puts about 1% of such cases off by 0.02 to 0.05 eV, or over 10% of a small value.", "search": "Paths were searched with the potential PET-MAD (PET-MAD-S 1.6, learned from r²SCAN without spin), with D3(BJ) added. From 1 choice of reacting atoms it relaxed 80 poses with the bonds half made, tried to climb from 3 of them to saddles, and drove the bonds from 26 other starts, and found 0 paths. The lowest paths, if any, were then tried in DFT. Each saddle has a negative curvature in DFT, and was followed down on both sides. A lower path, or another reaction altogether, may exist. Any barrier between the gas and the path's start wasn't searched for in DFT. Beside those counts, a second search from 22 new starts, with another learned potential, offered DFT no further path. Paths that begin after some other reaction were refused. That was so for 1 of the first search's tries, so another reaction may come first. The lowest product was also sought by a second search, from new starts. Products with no other broken bond were also sought from every side of the bond. The searches for paths gave DFT none of this step. In a further try DFT led the etchant to the bond along 2 open lines, which PET-MAD had helped to choose. On a line, one of the etchant's atoms was held near points 0.2 Å apart while the rest relaxed roughly, and was then let go. Saddles were sought freely from the humps of any line that ended as asked. Of 2 starts, 1 gave the step's new bonds with no other change, and 1 took the etchant to another atom or bond. The path that is given came from that try.", "clusters": "A value “on a cluster” is the slab's in HSE06-D3(BJ), plus the named method's less HSE06-D3(BJ)'s on H13Cl2Ge2Si4, which is cut from each structure around the reacting atoms, with H on its 12 cut bonds. A gas is its own cluster. Those runs are PySCF's, all-electron and scalar-relativistic (X2C), with density fitting and no counterpoise correction. The functionals are in x2c-TZVPPall with added diffuse functions, and the VV10 and rVV10 terms are evaluated on densities that were converged without them. Whatever the cluster leaves out, such as most of a molecule's binding by dispersion, stays the hybrid's. As a test of the cut, the change from r²SCAN+rVV10 to HSE06-D3(BJ) in the reaction energy differs by 0.01 eV between cluster and slab, or 1% of that value. In six steps of deposition, ωB97M-V's values on a cluster lay a mean 0.07 eV (6%) from its values on the whole slab in our DFT code, mostly binding more, and 0.19 eV (25%) for one adsorption.", "zero_point_terms": "They are harmonic, from the vibrations of 9 atoms at and around the reacting bonds, with all the others held. DFT's are from central differences of 0.03 Å, which soften the turning of an X–H, so that a free H₂'s or HF's reads up to about 200i cm⁻¹. "}, "known_errors": ["For five abstractions of H from silanes and germane by H or Br atoms in the gas, whose measured activation energies are 0.03 to 0.22 eV, r²SCAN+rVV10 and HSE06-D3(BJ) gave no barrier, and CCSD(T) on r²SCAN+rVV10's paths was 67% too low, so all missed our mark. The highest step of one atom's removal didn't predict the measured activation energies of eight whole etches of Si and SiO₂, and missed our mark. Three of those, all by halogens or their atoms, had a stage for which no path to a stable product was found, and the other five were off by 0.8 eV on average (about 80%). These checks, and any counts of repeated searches, are from calculations in our DFT code, another code. The quickest 26 of 28 steps that were searched afresh in both codes had the same sort of outcome, though in one a search found only a part of the path. Their r²SCAN+rVV10 barriers and other energies differed by a mean 0.018 eV (under 2%), and by at most 0.05 eV but for two reaction energies (0.13 and 0.28 eV), whose searches probably found different products. The other 2 weren't compared.", "In a random 44 steps with a whole barrier, a harder search from another seed moved that by a mean 0.04 eV (3%), and lowered no highest saddle by over 0.05 eV, but in two it found only a barrier 0.3 or 0.5 eV (5 or 48%) higher. Of eight with a partial or stray path, it lowered one by 1.05 eV (75% of those barriers' mean). Of 11 with no barrier, it gave a saddle in one. ", "Energies are electronic ones, extrapolated to no smearing, with no zero-point, thermal or entropy terms and no spin–orbit coupling. They hold for this slab and coverage, and the slab's size wasn't varied for this case.", "A surface that earlier steps prepared may not be in its lowest form. ", "A radical's barrier depends on the side from which it comes, and even a harder search can miss the best side. "], "doubts": ["Semilocal DFT spreads an unpaired electron too widely, which usually lowers a radical's barriers, and can remove them.", "The alloy is one random arrangement, with each layer half Ge and every dimer Si–Ge, whereas Ge gathers at a real face.", "Some of these results are doubtful; see the notes after them."], "reacting_bonds": {"mechanism_searched": "The radical binds to the reacting Ge atom, and the bond parts. An attack on the bond's other atom is another step.", "site_and_mechanism": "directly", "bonds_to_form": ["Ge54–H83"], "bonds_to_break": ["Ge54–Si43"]}, "outcome": "One saddle was found on the path. A free etchant may well be drawn to another atom first.", "values": [{"quantity": "barrier", "definition": "The energy of the saddle less that of the path's start.", "eV": {"r²SCAN+rVV10": 0.06, "HSE06-D3(BJ)": 0.12, "rev-vdW-DF2": 0.06, "RPBE": 0.22, "ωB97M-V on a cluster": 0.17}, "agreement": "The slab's 3 methods with dispersion span 0.06 eV.", "zero_point_term_to_add_eV": {"r²SCAN+rVV10": 0.01}}, {"quantity": "saddle's energy from the gas", "definition": "The energy of the saddle less that of the reactants apart. It's negative where the saddle lies below the gas's level.", "eV": {"r²SCAN+rVV10": 0.0, "HSE06-D3(BJ)": 0.11, "rev-vdW-DF2": -0.01, "RPBE": 0.29, "ωB97M-V on a cluster": 0.19}, "agreement": "The slab's 3 methods with dispersion lie on both sides of zero, and span 0.12 eV.", "zero_point_term_to_add_eV": {"r²SCAN+rVV10": 0.04}}, {"quantity": "reverse barrier", "definition": "The energy of the saddle less that of the path's end.", "eV": {"r²SCAN+rVV10": 1.45, "HSE06-D3(BJ)": 1.5, "rev-vdW-DF2": 1.45, "RPBE": 1.56, "ωB97M-V on a cluster": 1.59}, "agreement": "The slab's 3 methods with dispersion span 0.05 eV, or 3% of r²SCAN+rVV10's value.", "zero_point_term_to_add_eV": {"r²SCAN+rVV10": -0.17}}, {"quantity": "largest rise", "definition": "Each method's own largest rise from one state to a later one, between the reactants and the products, among the states that it calculated. In r²SCAN+rVV10 it's from the path's start to the saddle.", "eV": {"r²SCAN+rVV10": 0.06, "HSE06-D3(BJ)": 0.12, "rev-vdW-DF2": 0.06, "RPBE": 0.29, "ωB97M-V on a cluster": 0.19}, "agreement": "The slab's 3 methods with dispersion span 0.06 eV.", "zero_point_term_to_add_eV": {"r²SCAN+rVV10": 0.01}}, {"quantity": "adsorption energy", "definition": "The energy of the path's start less that of the reactants apart. It's negative where the gas binds, before it reacts. Only places near the reacting sites were searched.", "eV": {"r²SCAN+rVV10": -0.06, "HSE06-D3(BJ)": -0.02, "rev-vdW-DF2": -0.07, "RPBE": 0.07, "ωB97M-V on a cluster": 0.02}, "agreement": "The slab's 3 methods with dispersion agree on the sign, and span 0.05 eV. RPBE, without dispersion, has the opposite sign to r²SCAN+rVV10.", "zero_point_term_to_add_eV": {"r²SCAN+rVV10": 0.03}}, {"quantity": "reaction energy", "definition": "The energy of the path's end less that of the reactants apart. It's negative where the step releases energy. The product is the minimum in which this path ends, and may not be the lowest.", "eV": {"r²SCAN+rVV10": -1.45, "HSE06-D3(BJ)": -1.39, "rev-vdW-DF2": -1.46, "RPBE": -1.27, "ωB97M-V on a cluster": -1.4}, "agreement": "The slab's 3 methods with dispersion agree on the sign, and span 0.07 eV, or 5% of r²SCAN+rVV10's value. RPBE, without dispersion, has the same sign as r²SCAN+rVV10.", "zero_point_term_to_add_eV": {"r²SCAN+rVV10": 0.2}}, {"quantity": "reaction energy to the lowest product found", "definition": "The same equation's energy, to the lowest product of a separate search over sites and conformers, which a learned potential proposed and DFT relaxed. No path to that product was calculated. This case's series take this value. Its route or site: directly. In it Si43 is bonded to Si51, Si35 and Si34; Ge54 is bonded to H83, Cl81, Cl78 and Ge46; H83 is bonded to Ge54.", "eV": {"r²SCAN+rVV10": -2.05, "HSE06-D3(BJ)": -1.96, "rev-vdW-DF2": -2.0, "RPBE": -1.86}, "agreement": "The slab's 3 methods with dispersion agree on the sign, and span 0.09 eV, or 4% of r²SCAN+rVV10's value. RPBE, without dispersion, has the same sign as r²SCAN+rVV10."}], "rate_constants": {"about": "log₁₀ of rates in s⁻¹ over one saddle at one site, by harmonic transition-state theory. Each takes its method's energies, and r²SCAN+rVV10's quantum vibrations of the atoms that the zero-point terms cover, with those under 50 cm⁻¹ raised to that. The spread is that of the methods with dispersion. It isn't the whole error, since tunnelling, other paths, anharmonic motion and the other atoms' entropy are left out. None is given where a barrier is too low for the theory, or from a molecule that the method binds by under 3kT. They haven't been checked against measurements, and aren't rates of growth or etching.", "tables": [{"of": "From the gas over the saddle. It's for a free site and an ideal gas at 1 Torr, and holds while adsorbed molecules mostly desorb again. None is given where they would mostly fill the site.", "rates": [{"celsius": 25, "log10_per_second": {"r²SCAN+rVV10": 5.1, "HSE06-D3(BJ)": 3.3, "rev-vdW-DF2": 5.2, "RPBE": 0.2, "ωB97M-V on a cluster": 1.9}, "spread_in_decades": 3.3}, {"celsius": 250, "log10_per_second": {"r²SCAN+rVV10": 5.2, "HSE06-D3(BJ)": 4.2, "rev-vdW-DF2": 5.3, "RPBE": 2.5, "ωB97M-V on a cluster": 3.5}, "spread_in_decades": 1.8}, {"celsius": 600, "log10_per_second": {"r²SCAN+rVV10": 5.4, "HSE06-D3(BJ)": 4.8, "rev-vdW-DF2": 5.4, "RPBE": 3.7, "ωB97M-V on a cluster": 4.3}, "spread_in_decades": 1.1}]}, {"of": "Backwards from the path's end over the saddle.", "rates": [{"celsius": 25, "log10_per_second": {"r²SCAN+rVV10": -9.1, "HSE06-D3(BJ)": -9.9, "rev-vdW-DF2": -9.1, "RPBE": -10.8, "ωB97M-V on a cluster": -11.4}, "spread_in_decades": 2.3}, {"celsius": 250, "log10_per_second": {"r²SCAN+rVV10": 0.6, "HSE06-D3(BJ)": 0.2, "rev-vdW-DF2": 0.6, "RPBE": -0.4, "ωB97M-V on a cluster": -0.7}, "spread_in_decades": 1.3}, {"celsius": 600, "log10_per_second": {"r²SCAN+rVV10": 5.9, "HSE06-D3(BJ)": 5.6, "rev-vdW-DF2": 5.9, "RPBE": 5.3, "ωB97M-V on a cluster": 5.1}, "spread_in_decades": 0.8}]}]}, "states": {"about": "All of these are r²SCAN+rVV10's, unless a key names another method. An atom's number is its place in the cell, and a bonded neighbour is any atom within about 1.3 times the sum of the covalent radii, which at a saddle can be a mere contact. Energies count from the surface before the step, with any arriving gas far away. An imaginary wavenumber is from DFT's curvature along a direction that the optimiser's model gave, so its size is roughly a lower limit. Stiff vibrations are the harmonic ones above 1300 cm⁻¹, of the atoms around the reacting bonds alone. An atom's moment is that within its Voronoi cell. A slab's gap and edges are those of the whole thin slab at its k-points, surface states and underside included, so they aren't the material's own. Those points omit Γ, so they can overstate even the slab's gap, and serve only to compare states. The dipole is the whole cell's, and is positive where its positive end is on top. Bader's charges are left out where their basins were doubtful, and on a slab with covalent bonds between like atoms, where their signs can mislead. Hirshfeld's are on another scale, and are usually several times smaller. ", "in_order": [{"state": "the surface before the step", "is": "a minimum", "lengths_Å": {"Ge54–Si43": 2.44}, "bonded_neighbours_Å": {"Si43": "Si51 2.35, Si35 2.36, Si34 2.42, Ge54 2.44", "Ge54": "Cl81 2.18, Cl78 2.27, Si43 2.44, Ge46 2.52"}, "hirshfeld_charges_e": {"Si43": -0.01, "Ge54": 0.22}, "gap_eV": {"r²SCAN+rVV10": 1.43, "HSE06-D3(BJ)": 1.84}, "band_edges_from_the_vacuum_eV": {"r²SCAN+rVV10": {"highest_filled": -6.28, "lowest_empty": -4.85}, "HSE06-D3(BJ)": {"highest_filled": -6.55, "lowest_empty": -4.7}}, "dipole_e_Å": -0.9}, {"state": "the arriving gas", "is": "an atom of H", "bonded_neighbours_Å": {"H83": "none"}, "hirshfeld_charges_e": {"H83": 0.0}, "moments_muB": {"molecule": 1.0, "H83": 1.0}}, {"state": "the path's start", "is": "a minimum", "energy_eV": -0.06, "lengths_Å": {"Ge54–H83": 4.06, "Ge54–Si43": 2.44}, "bonded_neighbours_Å": {"Si43": "Si51 2.35, Si35 2.36, Si34 2.42, Ge54 2.44", "Ge54": "Cl81 2.18, Cl78 2.27, Si43 2.44, Ge46 2.53", "H83": "none"}, "hirshfeld_charges_e": {"Si43": -0.01, "Ge54": 0.22, "H83": -0.01}, "moments_muB": {"cell": 1.0, "H83": 0.96}, "gap_eV": {"r²SCAN+rVV10": 1.42, "HSE06-D3(BJ)": 1.84}, "dipole_e_Å": -0.91}, {"state": "the saddle", "is": "a saddle", "energy_eV": 0.0, "lengths_Å": {"Ge54–H83": 2.81, "Ge54–Si43": 2.45}, "angles_deg": {"Si43–Ge54–H83": 83}, "bonded_neighbours_Å": {"Si43": "Si51 2.35, Si35 2.37, Si34 2.42, Ge54 2.45", "Ge54": "Cl81 2.19, Cl78 2.28, Si43 2.45, Ge46 2.54", "H83": "none"}, "hirshfeld_charges_e": {"Si43": 0.0, "Ge54": 0.22, "H83": -0.01}, "moments_muB": {"cell": 1.0, "H83": 0.85}, "gap_eV": {"r²SCAN+rVV10": 1.37, "HSE06-D3(BJ)": 1.8}, "dipole_e_Å": -0.89}, {"state": "the path's end", "is": "a minimum", "energy_eV": -1.45, "lengths_Å": {"Ge54–H83": 1.53, "Ge54–Si43": 3.14}, "stiff_vibrations_per_cm": [2097], "bonded_neighbours_Å": {"Si43": "Si35 2.32, Si34 2.33, Si51 2.34", "Ge54": "H83 1.53, Cl81 2.15, Cl78 2.20, Ge46 2.52", "H83": "Ge54 1.53"}, "hirshfeld_charges_e": {"Si43": 0.01, "Ge54": 0.23, "H83": -0.07}, "moments_muB": {"cell": 1.0, "Si43": 0.53}, "gap_eV": {"r²SCAN+rVV10": 0.85, "HSE06-D3(BJ)": 1.16}, "dipole_e_Å": -0.88}]}, "structures": {"about": "Positions in Å of the reacting groups and the atoms that hold them, with the vacuum along +z. The minima and saddles are r²SCAN+rVV10's. The slab is periodic in its plane, so two bonded atoms may be printed a cell apart.", "the path's start": "Si34 5.53 8.34 12.67; Si35 2.73 11.04 12.40; Si43 4.09 9.84 13.91; Ge46 1.42 6.85 14.01; Si51 4.96 11.61 15.18; Ge54 3.08 8.18 15.38; Cl78 5.24 8.06 16.07; Cl81 2.42 7.59 17.38; H83 3.22 10.07 18.97", "the saddle": "Si34 5.52 8.33 12.68; Si35 2.74 11.04 12.42; Si43 4.11 9.84 13.94; Ge46 1.44 6.88 14.03; Si51 5.04 11.62 15.17; Ge54 3.10 8.20 15.43; Cl78 5.29 8.07 16.08; Cl81 2.50 7.53 17.43; H83 3.47 10.22 17.35", "the path's end": "Si34 5.59 8.30 12.57; Si35 2.76 11.03 12.37; Si43 4.25 9.84 13.70; Ge46 1.38 6.95 14.09; Si51 5.01 11.54 15.12; Ge54 2.72 8.14 15.85; Cl78 4.92 8.03 15.91; Cl81 2.32 7.31 17.80; H83 2.68 9.66 15.87"}, "notes_on_the_results": {"doubts": ["The layer is crowded, with a Cl of the reacting atom 3.04 Å from another atom's, and the energies include that strain or its relief."]}, "run_times": ["search for the lowest product with the learned potential PET-MAD and D3(BJ), 3 runs (82 to 83 atoms): 220 to 310 s each on 16 vCPUs (AMD EPYC).", "relaxations with the learned potential PET-MAD and D3(BJ) (82 atoms): 155 s on 8 vCPUs (AMD EPYC).", "search for the step's paths with the learned potential PET-MAD and D3(BJ), 2 runs (83 atoms): 3,289 to 3,642 s each on 16 vCPUs (AMD EPYC).", "starts for a second search with the learned potential PET-MAD and D3(BJ), 2 runs (83 atoms): 192 to 262 s each on 8 vCPUs (AMD EPYC).", "searches for saddles and their ends with a learned potential, and not DFT, 2 runs (83 atoms): 87 to 137 s each on one shared H100.", "search for open lines to the bond with the learned potential PET-MAD and D3(BJ) (83 atoms): 387 s on 16 vCPUs (AMD EPYC).", "first guesses at the step's saddles with the learned potential PET-MAD and D3(BJ) (83 atoms): 131 s on 16 vCPUs (Intel Xeon).", "relaxations with a learned potential, and not DFT (83 atoms): 25 s on one shared H100.", "checks of the proposed structures with the learned potential PET-MAD and D3(BJ) (83 atoms): 25 s on 8 vCPUs (AMD EPYC).", "search for an intact product with the learned potential PET-MAD and D3(BJ) (83 atoms): 328 s on 16 vCPUs (AMD EPYC).", "single points of a molecule or a capped cluster in HSE06-D3(BJ), ωB97M-V, r²SCAN+rVV10, in a triple-zeta basis, in PySCF, 5 runs (1 to 21 atoms): 7 to 501 s each on 8 vCPUs (AMD EPYC, Intel Xeon)."]}